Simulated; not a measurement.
{"film": "hydrogenated amorphous silicon carbide (SiC:H) with 42% H", "guest": "Tl", "charge": "+1", "method": "Plane-wave PAW DFT in our DFT code, at Γ, in fixed periodic cells with one added atom of the guest. Many starts were proposed by a learned potential, and r²SCAN found every structure here, with a cutoff of 330 eV, coarse grids and a held total spin. Energies are single points at those structures, with a free spin and the program's search for lower electronic states, in r²SCAN, r²SCAN+rVV10 and PBEsol at 570 eV, and in HSE06 and DD-PBE0 at 510 eV. (The cutoffs are smooth, and the program's warnings quote their upper ends, 10% higher.) Another method may prefer another site, spin or path than r²SCAN's. DD-PBE0 is PBE0 with 1/ε∞ of exact exchange, here 0.24. A full shell with a wide gap was tested for a magnetic state only in r²SCAN. There is no spin–orbit coupling, and no thermal or zero-point term. A cell's highest filled and lowest empty Kohn–Sham levels are given where they lie at the guest, shifted for its images, which can put them outside the gap.", "cells": "The film is modelled by 5 periodic cells, with no surface, which were chosen from 12 for a low energy and a wide gap. Each was built from chosen groups, with no dangling bond, by Wooten, Winer and Weaire's bond switching on our own rough springs, at a chosen 1.95 g/cm³, so its chemistry is assumed, and a deposited film has more defects. The learned potential PET-MAD-S 1.6 then relaxed each, with or without a brief anneal, and kept whichever of 70 or more local disturbances lowered it, and r²SCAN+rVV10 relaxed it to zero stress. This record uses 3 of them.", "check_against_measurements": "This film and charge haven't been checked. In the method's main check, which it missed, singly charged ions' barriers in SiO₂ and As₂Se₃ were about a quarter too low. Six looser comparisons were from 56% too low to 31% too high, and four disputed or doubtful measurements were missed by factors of 2 to 9.", "known_errors": "Cells' barriers scatter by a median 21% of their mean. A missed chain leaves a barrier too high, and a missed site too low. Searched twice as hard from another seed, 11 barriers under 2.8 eV moved by a mean of 7% (37% at worst). Higher ones are usually too high: 11 moved by a mean of 12% (39% at worst), mostly downwards. The RPA, at r²SCAN's structures, differed from 113 full shells' barriers by a mean of 4%, and VASP's r²SCAN from 14 barriers by 1%. In cells four times as large, 9 barriers at charge +1 moved by a mean of 1.4%, and 3 other saddles weren't found again. Real films have rarer and deeper traps, and other defects, than a few small cells do.", "film_alone": {"atoms_in_a_cell": {"Si": 40, "C": 44, "H": 60}, "density_g_per_cm3": 1.98, "r²SCAN_permittivity_at_Γ_as_a_median_of_three_cells": {"static": 5.76, "optical": 4.25}, "gap_at_Γ_eV": {"r²SCAN": 3.09, "r²SCAN+rVV10": 3.06, "PBEsol": 2.67, "HSE06": 3.7, "DD-PBE0": 4.37}}, "definitions": "A cell's barrier is the highest top on the lowest chain of hops found that takes the guest from its lowest site to a site at least 10 Å away, and counts from the lowest site. The search, in r²SCAN, pulled the guest from the low sites in many directions, ran elastic bands between some of them, converged the saddles that mattered, and relaxed to both sides of each. The other methods were run only at the first site and r²SCAN's one or two highest tops, so they can miss their own highest. It's that atom's own barrier, with no field and no other defect. The charge is the whole cell's, and the barrier has no correction for its images. The film's strain energy is that of its atoms as they stand, with the guest taken away, over the untouched film. Its lasting change compares the last site with the first, each emptied and relaxed. Two of the film's atoms count as bonded up to 0.33 Å over their covalent radii's sum, unless both are Si, Ge, B or P and they share two or more N, O or C neighbours. A bond is listed as broken or made only if their distance also changes by over 0.5 Å, and a metal's contacts with metals, Si or Ge aren't listed.", "this_charge's_mean_energy_over_the_stablest_at_mid-gap_eV": {"r²SCAN": 0.0, "HSE06": 0.0}, "mean_barrier_eV": {"PBEsol": 1.39, "HSE06": 1.62, "DD-PBE0": 1.63}, "methods_spread_percent_of_r²SCAN's": 18, "methods_agree_on_the_cells'_order": true, "rates": {"about": "log₁₀ of the rate a second of such a move, from each method's mean barrier, with an assumed prefactor of 10¹³ a second, no field, and the film and the charge unchanged. An error of 0.2 eV is 1.5 powers of ten at 400 °C.", "100 °C": {"r²SCAN": -10.0, "r²SCAN+rVV10": -10.0, "PBEsol": -5.8, "HSE06": -8.9, "DD-PBE0": -9.0, "r²SCAN's_slowest_and_fastest_cells": [-17.9, -0.2]}, "400 °C": {"r²SCAN": 0.3, "r²SCAN+rVV10": 0.3, "PBEsol": 2.6, "HSE06": 0.9, "DD-PBE0": 0.8, "r²SCAN's_slowest_and_fastest_cells": [-4.1, 5.7]}}, "by_cell": {"cell 1": {"search": "143 pulls and 4 bands met 37 sites and 11 converged saddles, in 4,895 force calls, of which the last 3,626 gained little or nothing.", "barrier_eV": {"r²SCAN+rVV10": 2.27, "PBEsol": 1.93, "HSE06": 2.22, "DD-PBE0": 2.22}, "r²SCAN": {"lowest_site": {"film's_bonds_changed": "none", "neighbours_Å": "H 2.22", "cell's_moment_μB": 0, "film's_strain_energy_eV": 0.19, "atoms_within_3.6_Å_of_the_guest_xyz": "H 1.37 0.42 -1.69; H 1.19 1.08 1.80; H -2.30 -0.93 0.25; H 0.91 -1.89 1.50; H -0.83 0.40 2.55; H 1.41 2.31 -0.27; H -0.82 1.87 -1.84; H -2.51 1.51 0.24; H 2.92 0.04 0.39; H -1.21 2.72 0.28; H -1.44 -1.26 2.47; H 1.03 -1.65 -2.56; C -0.94 -0.53 3.11; H -2.09 0.25 -2.57; H 3.12 -1.01 -1.00; C -2.28 2.57 0.11; Si 1.37 1.38 -2.84; C -0.33 2.11 -2.78; Si -3.19 -1.18 -0.94; H -1.42 -2.71 -1.81"}, "highest_top": {"distance_from_the_lowest_site_Å": 6.9, "film's_bonds_changed_since_then": "none", "neighbours_Å": "H 2.04, H 2.24, H 2.30, C 2.67, Si 2.96", "cell's_moment_μB": 0, "film's_strain_energy_eV": 1.35, "atoms_within_3.6_Å_of_the_guest_xyz": "H 0.28 -0.01 -2.02; H 1.78 1.31 0.39; H -0.93 1.21 1.73; C -0.59 -1.50 2.13; H -2.78 -0.03 0.24; Si -0.39 0.25 2.75; C -0.25 -0.52 -2.80; C 2.10 2.00 -0.40; Si -1.71 -2.26 0.84; H -0.62 2.17 -1.97; H -2.20 1.06 -1.74; H 2.41 -0.25 -1.78; H 2.01 0.43 2.39; C -3.08 -1.08 0.38; C -1.01 -3.09 -0.68; Si -1.06 -2.19 -2.46; Si 2.54 1.20 -2.11; Si -1.98 0.21 -2.94; C 1.35 0.68 3.23"}, "hops": [{"top_eV": 0.26, "neighbours_at_the_top_Å": "H 2.19", "next_site_eV": 0.0, "neighbours_there_Å": "H 2.22", "guest_moves_Å": 0.0, "film's_largest_move_Å": 1.8}, {"neighbours_at_the_top_Å": "H 2.04, H 2.24, H 2.30, C 2.67, Si 2.96", "next_site_eV": 0.08, "neighbours_there_Å": "none (the nearest is H at 2.40)", "guest_moves_Å": 8.9, "film's_largest_move_Å": 0.4, "lesser_sites_passed": 1}, {"top_eV": 2.16, "neighbours_at_the_top_Å": "H 2.29, H 2.29", "next_site_eV": 0.23, "neighbours_there_Å": "H 2.30, H 2.32", "guest_moves_Å": 7.7, "film's_largest_move_Å": 0.3}], "film's_bonds_changed_at_the_end": "none", "lasting_change_in_the_film_eV": 0.0}}, "cell 2": {"search": "89 pulls and 2 bands met 46 sites and 11 converged saddles, in 4,532 force calls, of which the last 3,888 gained little or nothing.", "barrier_eV": {"r²SCAN": 1.83, "r²SCAN+rVV10": 1.83, "PBEsol": 1.46, "HSE06": 1.71, "DD-PBE0": 1.72}, "r²SCAN": {"lowest_site": {"film's_bonds_changed": "none", "neighbours_Å": "none (the nearest is H at 2.40)", "cell's_moment_μB": 0, "film's_strain_energy_eV": 0.31, "atoms_within_3.6_Å_of_the_guest_xyz": "H -0.25 1.69 1.69; H 1.66 1.86 -0.07; H -0.44 -1.88 1.63; H 0.67 -0.85 -2.32; H 1.47 -1.87 -1.09; H -2.31 -1.37 -0.01; H -1.24 2.27 -1.12; H 1.73 -0.66 2.27; C 1.57 -1.43 -2.09; H -1.85 0.81 -2.25; C -0.98 2.50 1.57; H 0.94 1.07 -2.86; Si -2.08 2.46 0.10; C 0.28 -2.70 1.78; H -1.70 -0.90 -2.65; Si -3.28 -0.51 -0.78; C -2.42 -0.12 -2.42; H 3.23 -1.46 0.05; Si 2.57 2.13 -1.23; H -0.63 -3.45 -0.64; C -3.39 1.11 0.16"}, "highest_top": {"distance_from_the_lowest_site_Å": 8.8, "film's_bonds_changed_since_then": "none", "neighbours_Å": "H 2.11, H 2.17, Si 2.84", "cell's_moment_μB": 0, "film's_strain_energy_eV": 1.19, "atoms_within_3.6_Å_of_the_guest_xyz": "H 1.78 0.23 -1.10; H 0.32 1.31 1.70; H -0.13 -0.68 -2.34; H -1.85 -0.52 -1.79; H -0.47 -1.28 2.25; C -2.52 -0.61 -0.94; Si -2.04 -1.96 0.32; H 2.19 -0.93 1.60; Si 2.74 0.90 -0.18; H 0.00 -2.82 -0.79; C -1.52 -1.52 2.09; H 2.05 0.72 2.08; Si -0.82 2.19 2.04; C 2.71 0.02 1.53; Si -3.02 1.09 -0.17; C -1.94 2.62 0.56; H 1.51 -0.51 -2.93; C 0.48 -0.70 -3.24; H 1.65 2.70 1.16; C -1.02 -3.18 -0.67; C 2.31 2.64 0.30"}, "hops": [{"top_eV": 0.75, "neighbours_at_the_top_Å": "H 2.14, H 2.19", "next_site_eV": 0.13, "neighbours_there_Å": "H 2.26, H 2.30, H 2.35", "guest_moves_Å": 4.4, "film's_largest_move_Å": 1.6, "lesser_sites_passed": 1}, {"top_eV": 1.43, "neighbours_at_the_top_Å": "H 2.11", "next_site_eV": 0.15, "neighbours_there_Å": "H 2.30", "guest_moves_Å": 5.9, "film's_largest_move_Å": 1.8, "lesser_sites_passed": 1}, {"top_eV": 0.42, "neighbours_at_the_top_Å": "H 2.30", "next_site_eV": 0.15, "neighbours_there_Å": "H 2.30", "guest_moves_Å": 0.0, "film's_largest_move_Å": 1.8}, {"top_eV": 1.83, "neighbours_at_the_top_Å": "H 2.11, H 2.17, Si 2.84", "next_site_eV": 0.43, "neighbours_there_Å": "H 2.33", "guest_moves_Å": 4.6, "film's_largest_move_Å": 0.4}, {"top_eV": 0.73, "neighbours_at_the_top_Å": "H 2.17, H 2.19", "next_site_eV": 0.13, "neighbours_there_Å": "H 2.26, H 2.30, H 2.35", "guest_moves_Å": 2.9, "film's_largest_move_Å": 0.6}, {"top_eV": 0.75, "neighbours_at_the_top_Å": "H 2.14, H 2.19", "next_site_eV": 0.05, "neighbours_there_Å": "none (the nearest is H at 2.41)", "guest_moves_Å": 4.4, "film's_largest_move_Å": 1.0}], "film's_bonds_changed_at_the_end": "none", "lasting_change_in_the_film_eV": 0.0}}, "cell 3": {"search": "132 pulls and 5 bands met 21 sites and 8 converged saddles, in 4,140 force calls, of which the last 3,614 gained little or nothing.", "barrier_eV": {"r²SCAN": 0.98, "r²SCAN+rVV10": 1.0, "PBEsol": 0.79, "HSE06": 0.95, "DD-PBE0": 0.94}, "r²SCAN": {"lowest_site": {"film's_bonds_changed": "none", "neighbours_Å": "none (the nearest is H at 2.50)", "cell's_moment_μB": 0, "film's_strain_energy_eV": 0.12}, "highest_top": {"distance_from_the_lowest_site_Å": 2.4, "film's_bonds_changed_since_then": "none", "neighbours_Å": "H 2.12, H 2.23", "cell's_moment_μB": 0, "film's_strain_energy_eV": 0.64}, "hops": [{"top_eV": 0.98, "neighbours_at_the_top_Å": "H 2.12, H 2.23", "next_site_eV": 0.23, "neighbours_there_Å": "H 2.34", "guest_moves_Å": 6.9, "film's_largest_move_Å": 0.3, "lesser_sites_passed": 2}, {"top_eV": 0.54, "neighbours_at_the_top_Å": "H 2.24, H 2.28", "next_site_eV": 0.01, "neighbours_there_Å": "none (the nearest is H at 2.48)", "guest_moves_Å": 4.0, "film's_largest_move_Å": 0.3}], "film's_bonds_changed_at_the_end": "none", "lasting_change_in_the_film_eV": 0.0}}}, "run_times": ["further relaxations at one charge, in r²SCAN at the searches' cutoff, in our DFT code, 3 runs (145 atoms): 47 to 60 s each on one H100.", "a stretch of the search for hops, in r²SCAN at the searches' cutoff, in our DFT code, 3 runs (145 atoms): 383 to 433 s each on one H100.", "single points in r²SCAN, with the search for lower states, in our DFT code, 7 runs (144 to 145 atoms): 74 to 300 s each on 8 vCPUs (AMD EPYC 9755).", "single points in r²SCAN, then r²SCAN+rVV10, then PBEsol, with the search for lower states, in our DFT code, 7 runs (145 atoms): 64 to 115 s each on 8 vCPUs (AMD EPYC 9755).", "single points in HSE06, then DD-PBE0, with the search for lower states, in our DFT code, 7 runs (145 atoms): 13 to 21 s each on one H100.", "relaxations of the film with the guest taken out, in r²SCAN at the searches' cutoff, in our DFT code, 3 runs (144 atoms): 115 to 203 s each on 4 vCPUs (AMD EPYC 9755)."]}